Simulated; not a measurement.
{"formula": "Ni2Zn3In", "space_group": "P6/mmm", "property": "electric field gradients and quadrupole couplings", "method": {"name": "r²SCAN", "program": "our DFT code", "known_error": "In our tests on 74 crystals, 83 quadrupole couplings of various elements lay typically 10% from the measured ones, and within 25% four times in five, though small ones can be far off."}, "notes": ["The gradients are for atoms at rest. Vzz is the tensor's principal value of largest size. A coupling is the size of eQVzz/h, for the isotope's tabulated quadrupole moment Q (Stone, IAEA, INDC(NDS)-0833, 2021).", "Spin–orbit coupling is left out, which can move the gradients at and beside In. In our tests it moved some heavy elements' by next to nothing, and Bi's in Bi₂Se₃ by over half.", "The gradient at Ni is less sure than the known error says. In our repeats of gradients over 0.3 × 10²¹ V/m² that passed our other checks, our DFT code's and VASP's sizes differed by over a quarter at 17 of 48 sites of Ni and 12 of 44 of Ir, against 4% of all others."], "caution": "Some of these results are doubtful; see the notes after them.", "values": {"sites": {"Ni": {"Vzz_1e21_V_per_m2": 0.99, "asymmetry": 0.0, "isotope": "61Ni", "quadrupole_coupling_size_MHz": 3.87, "highest_NQR_line_MHz": 1.94}, "Zn": {"Vzz_1e21_V_per_m2": 8.7, "asymmetry": 0.11, "isotope": "67Zn", "quadrupole_coupling_size_MHz": 25.7, "highest_NQR_line_MHz": 7.68}, "In": {"Vzz_1e21_V_per_m2": 15.6, "asymmetry": 0.0, "Vzz_axis": "along c", "isotope": "115In", "quadrupole_coupling_size_MHz": 291, "highest_NQR_line_MHz": 48.5}}}, "structure": {"cell": {"a": 4.897, "c": 4.097}, "sites": [["Ni", "2c", "1/3", "2/3", 0], ["Zn", "3g", 0.5, 0, 0.5], ["In", "1a", 0, 0, 0]], "relaxed_in": "r²SCAN", "starting_structure": "a calculated one from the Alexandria database"}, "ground_state": {"method": "r²SCAN", "program": "our DFT code", "energy_above_hull_meV_per_atom": 88, "magnetic_order": "none"}, "notes_on_the_results": {"notes": ["By Löwdin's projections, In's p orbital along the axis of Vzz holds 0.89 electrons, and the two across it 1.04 each on average. These counts move charge from anions to cations, so they compare only between sites with like neighbours, and to about 0.03 electron. In our tests an imbalance of under 0.2 electron followed the gradient poorly.", "At Ni and Zn, a coarser mesh of k-points may change the gradient by up to a quarter, or by 0.04 × 10²¹ V/m² where it is small."]}, "run_times": {"this_property": ["Our DFT code, r²SCAN single point with electric field gradients, 2 runs (6 atoms): 20 s (2,704 k-points) and 34 s (5,780 k-points) on 4 vCPUs (AMD EPYC).", "Our DFT code, r²SCAN single point (6 atoms, 1,200 k-points): 14 s on 4 vCPUs (AMD EPYC).", "Together these used 4.5 vCPU-minutes."]}}